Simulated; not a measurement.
{"formula": "K2TlIrBr6", "space_group": "R-3", "property": "Bader charges", "method": {"name": "r²SCAN+rVV10, with Bader's analysis of the density", "program": "our DFT code", "known_error": "In our tests on over 100 crystals, our DFT code's and VASP's mean charges of an element differed by 0.01 e in the median, and by about 0.3 e at most, in perchlorates, where our DFT code's match a calculation with all the electrons."}, "notes": ["A Bader charge is not an oxidation state: in a salt it's usually smaller, and in an alloy it also counts how the atoms share the space.", "Our own script averages the atoms' charges, and gives any maximum of the density on a bond between two like atoms of a non-metal or metalloid to those atoms.", "The values leave out spin–orbit coupling.", "The remaining notes are on the crystal's structure and ground state.", "In our tests on compounds of Rh, Ir, Pd, Pt or Au with oxygen or a halogen, the gap in r²SCAN+rVV10 was typically 30 to 50% narrower than HSE06's, which may itself be too wide.", "With spin–orbit coupling a gap in r²SCAN+rVV10 is usually too narrow, so it needn't be nearer the real one than the gap without."], "structure": {"cell": {"a": 7.998, "c": 17.374}, "sites": [["K", "6c", 0, 0, 0.2598], ["Tl", "3a", 0, 0, 0], ["Ir", "3b", 0, 0, 0.5], ["Br", "18f", 0.0476, 0.2777, 0.5817]], "relaxed_in": "r²SCAN+rVV10", "starting_structure": "a calculated one from the Alexandria database"}, "values": {"mean_charges_e": {"K": 0.87, "Tl": 0.68, "Ir": 0.7, "Br": -0.52}, "mean_basin_volumes_Å3": {"K": 23.7, "Tl": 31.2, "Ir": 16.5, "Br": 37.5}}, "ground_state": {"method": "r²SCAN+rVV10", "program": "our DFT code", "energy_above_hull_meV_per_atom": 44, "magnetic_order": "none"}, "run_times": {"this_property": ["Our DFT code, r²SCAN+rVV10 single point with Bader charges (10 atoms, 5×5×5 k-mesh): 12 s on 4 vCPUs (AMD EPYC)."]}}